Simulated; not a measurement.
{"formula": "Sr6Mg7H26", "space_group": "C2/m", "property": "orbital make-up of the electronic states", "method": {"name": "r²SCAN, with Löwdin's projections of the states", "program": "our DFT code", "known_error": "In our tests on 61 crystals, our DFT code and VASP agreed within 0.05 eV on a centre and 1 point on a share nine times in ten, but another choice of orbitals often changes a share by 10 to 60% of itself, and typically moves a centre by 0.1 eV, or by 0.3 for an early metal's d and 0.7 for a metal's p."}, "notes": ["Our DFT code projects the states on free atoms' orbitals, made orthogonal by Löwdin's method, and our own script averages over energy, so counts and shares are approximate.", "A shell's centre is the mean energy of the middle 80% of its filled states, over all its element's atoms, and its marks are the means around their 10% and 90% points. Its count includes its share of the bonds, so a formally empty shell has one too.", "Energies are from the valence-band top, and states are counted down to −12 eV. A shell may have gaps between its marks, so its centre is a mean and needn't be a level. Weight in a distant band can pull a mark far out, and the centre too.", "The shares of the highest filled and the lowest empty state are means over any states that are degenerate with them. Those within 0.3 eV can differ, since a flatter band nearby can outweigh that state.", "The rest of the states lies in shells that aren't named, such as most elements' outer s, or in no orbital, as between the atoms. Most metals' empty p shells aren't projected on, so their neighbours' counts and shares take in part of that weight.", "The empty d shell of Sr is projected on for the shares, and not for the counts.", "The d shell of Sr is wide enough to take in part of the neighbours' states, so its weight in the filled states can be too high.", "The remaining notes are on the crystal's structure and ground state.", "The measured crystal that matches it was made under high pressure, and may be only metastable at normal pressure.", "The gap in r²SCAN is typically 20 to 30% too narrow, by our tests."], "structure": {"cell": {"a": 18.14, "b": 5.618, "c": 11.549, "beta": 128.45}, "sites": [["Sr", "4i", 0.1443, 0, 0.4064], ["Sr", "4i", 0.1598, 0, 0.9018], ["Sr", "4i", 0.3512, 0, 0.8455], ["Mg", "2a", 0, 0, 0], ["Mg", "4h", 0, 0.2441, 0.5], ["Mg", "4i", 0.2783, 0, 0.2901], ["Mg", "4i", 0.4844, 0, 0.2207], ["H", "4i", 0.0931, 0, 0.5771], ["H", "4i", 0.1291, 0, 0.1684], ["H", "4i", 0.3503, 0, 0.0763], ["H", "4i", 0.3849, 0, 0.6708], ["H", "4i", 0.4122, 0, 0.4231], ["H", "8j", 0.0124, 0.2264, 0.6789], ["H", "8j", 0.0263, 0.2535, 0.9162], ["H", "8j", 0.2452, 0.2588, 0.6193], ["H", "8j", 0.2483, 0.2662, 0.8537]], "relaxed_in": "r²SCAN", "starting_structure": "a calculated one from the Materials Project"}, "values": {"filled_shells": {"H 1s": {"electrons_per_atom": 1.7, "centre_eV": -2.21, "lower_mark_eV": -4.5, "upper_mark_eV": -0.7}}, "shares_within_0.3_eV_of_the_valence_band_top_percent": {"H 1s": 87, "Sr 4d": 9, "the rest": 3}, "shares_within_0.3_eV_of_the_conduction_band_bottom_percent": {"Sr 4d": 59, "H 1s": 6, "the rest": 35}, "shares_of_the_highest_filled_state_percent": {"H 1s": 92, "Sr 4d": 5, "the rest": 3}, "shares_of_the_lowest_empty_state_percent": {"Sr 4d": 59, "H 1s": 4, "the rest": 37}}, "ground_state": {"method": "r²SCAN", "program": "our DFT code", "energy_above_hull_meV_per_atom": 3, "magnetic_order": "none"}, "run_times": {"this_property": ["Our DFT code, r²SCAN single point with density of states, 2 runs (39 atoms, 5×5×5 k-mesh, 11×11×11 k-mesh for the density of states): 2.2 to 2.4 min each on 16 vCPUs (AMD EPYC).", "Of these, the runs added for the analysis of the shells (methods run: r²SCAN) used 35 vCPU-minutes.", "Of these, the runs added for the analysis of the band edges (methods run: r²SCAN) used 38 vCPU-minutes.", "A calculation may also rest on runs that weren't added for it."]}}